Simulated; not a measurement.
{"formula": "Ti2Nb4Ge3C3", "space_group": "C2/c", "property": "orbital make-up of the electronic states", "method": {"name": "r²SCAN, with Löwdin's projections of the states", "program": "our DFT code", "known_error": "In our tests on 61 crystals, our DFT code and VASP agreed within 0.05 eV on a centre and 1 point on a share nine times in ten, but another choice of orbitals often changes a share by 10 to 60% of itself, and typically moves a centre by 0.1 eV, or by 0.3 for an early metal's d and 0.7 for a metal's p."}, "notes": ["Our DFT code projects the states on free atoms' orbitals, made orthogonal by Löwdin's method, and our own script averages over energy, so counts and shares are approximate.", "A shell's centre is the mean energy of the middle 80% of its filled states, over all its element's atoms, and its marks are the means around their 10% and 90% points. Its count includes its share of the bonds, so a formally empty shell has one too.", "Energies are from the Fermi level, and states are counted down to −17 eV. A shell may have gaps between its marks, so its centre is a mean and needn't be a level. Weight in a distant band can pull a mark far out, and the centre too.", "Densities of states are of both spins, and are converged to about 5%, except beside narrow peaks and in dips. Those at the Fermi level are averaged over about 0.1 eV, so beside a steep edge they take in its tail.", "The rest of the states lies in shells that aren't named, such as most elements' outer s, or in no orbital, as between the atoms. Most metals' empty p shells aren't projected on, so their neighbours' counts and shares take in part of that weight."], "structure": {"cell": {"a": 9.538, "b": 5.514, "c": 13.143, "beta": 104.01}, "sites": [["Ti", "8f", 0.0531, 0.0829, 0.9105], ["Nb", "8f", 0.1144, 0.4156, 0.0932], ["Nb", "8f", 0.2195, 0.417, 0.4068], ["Ge", "4e", 0, 0.5988, 0.25], ["Ge", "8f", 0.1592, 0.076, 0.2501], ["C", "4c", 0.25, 0.25, 0], ["C", "8f", 0.0816, 0.2449, 0.5]], "relaxed_in": "r²SCAN", "starting_structure": "a calculated one from the Open Quantum Materials Database"}, "values": {"filled_shells": {"Ti 3d": {"electrons_per_atom": 2.9, "centre_eV": -2.74, "lower_mark_eV": -7.1, "upper_mark_eV": -0.4}, "Nb 4d": {"electrons_per_atom": 4.1, "centre_eV": -3.35, "lower_mark_eV": null, "upper_mark_eV": -0.6}, "Ge 4s": {"electrons_per_atom": 1.4, "centre_eV": -8.96, "lower_mark_eV": -10.8, "upper_mark_eV": -5.2}, "Ge 4p": {"electrons_per_atom": 2.8, "centre_eV": -3.29, "lower_mark_eV": -6.9, "upper_mark_eV": -1.3}, "C 2p": {"electrons_per_atom": 3.2, "centre_eV": -4.35, "lower_mark_eV": -5.7, "upper_mark_eV": -2.9}}, "states_at_the_fermi_level_per_eV_per_atom": 0.49, "mean_states_per_eV_per_atom_in_ranges_from_the_fermi_level": {"−1.5 to 0 eV": 0.37, "−0.3 to 0 eV": 0.51, "0 to 0.3 eV": 0.42, "0 to 1.5 eV": 0.5}, "shares_at_the_fermi_level_percent": {"Nb 4d": 49, "Ti 3d": 30, "Ge 4p": 14, "C 2p": 4, "Ge 4s": 1, "the rest": 2}, "states_at_the_fermi_level_per_eV_per_atom_of_its_element": {"Ti 3d": 0.86, "Nb 4d": 0.72, "Ge 4s": 0.025, "Ge 4p": 0.27, "C 2p": 0.071}}, "ground_state": {"method": "r²SCAN", "program": "our DFT code", "energy_above_hull_meV_per_atom": 23, "magnetic_order": "none"}, "notes_on_the_results": {"notes": ["Part of Nb 4d lies far down, among the s bands, which pull its lower mark down to −8.3 eV, so that isn't given as a value.", "Within 1.5 eV of the Fermi level the density of states, per eV and atom and averaged over about 0.1 eV, is highest (0.61) at +0.95 eV. Within 1.5 eV of the Fermi level it is lowest (0.25) at −0.95 eV."]}, "run_times": {"this_property": ["Our DFT code, r²SCAN single point with density of states (24 atoms, 192 k-points, 1,176-point k-mesh for the density of states): 1.8 min on 16 vCPUs (AMD EPYC)."]}}